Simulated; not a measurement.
{"formula": "MnGaSn2S5", "space_group": "Cmc2_1", "property": "magnetic ground state among collinear orders", "method": {"name": "r²SCAN+rVV10", "program": "dft", "known_error": "On metals of V to Ni other than oxides and halides in our tests, it told rightly whether a magnet has a net moment or is an antiferromagnet in 82 of 96, made strong magnets' net moments 14% too large on average, and gave moments to 13 of 22 that have no magnetic order. Its competing phases and elements may have used one too. Put on one zero, their energies agreed within 0.13 meV per atom in nine of ten, but about one magnetic run in fifty ended in another state."}, "notes": ["The moments are spins alone, and a site's is that within a sphere whose radius is about 0.4 of its atom's shortest bond.", "A label such as S4 counts that element's sites, in the structure's order.", "The values with spin–orbit coupling rest on a further run, with no atom moved and the spins started along c. All the others leave it out.", "r²SCAN+rVV10 can give a metal moments that are too large, or that the real one lacks, and can choose the wrong order."], "caution": "Some of these results are doubtful; see the notes after them.", "structure": {"cell": {"a": 3.63, "b": 18.105, "c": 11.923}, "sites": [["Mn", "4a", 0, 0.2173, 0], ["Ga", "4a", 0, 0.4354, 0.4326], ["Sn", "4a", 0, 0.104, 0.2711], ["Sn", "4a", 0, 0.1324, 0.6335], ["S", "4a", 0, 0.0399, 0.0417], ["S", "4a", 0, 0.2836, 0.6326], ["S", "4a", 0, 0.3142, 0.3744], ["S", "4a", 0, 0.3535, 0.9789], ["S", "4a", 0, 0.4983, 0.2689]], "relaxed_in": "r²SCAN+rVV10", "starting_structure": "a calculated one from the Alexandria database"}, "values": {"magnetic_order": "antiferromagnetic", "kind_of_order_is_decided_in_this_method": true, "net_moment_μB_per_formula_unit": 0.0, "site_moments_μB": {"Mn": [3.72, -3.72], "S4": [0.06, -0.06]}, "with_spin_orbit": {"sizes_of_spin_moments_μB": {"Mn": 3.72}}, "without_it_on_the_same_k_points": {"sizes_of_spin_moments_μB": {"Mn": 3.72}}, "list_of_orders": [{"order": "the ground state's order (spins opposed in all of the Mn–Mn pairs at 3.64 Å, half at 6.33 Å and half at 9.17 Å)", "energy_meV_per_magnetic_atom": -5.0}, {"order": "parallel spins", "energy_meV_per_magnetic_atom": 0}, {"order": "spins opposed in half of the Mn–Mn pairs at 3.64 Å, 3/4 at 6.33 Å and 1/4 at 9.17 Å", "energy_meV_per_magnetic_atom": 3.1}, {"order": "spins opposed in none of the Mn–Mn pairs at 3.64 Å, none at 6.33 Å and all at 9.17 Å", "energy_meV_per_magnetic_atom": 4.2}]}, "ground_state": {"method": "r²SCAN+rVV10", "program": "dft", "energy_above_hull_meV_per_atom": 59}, "notes_on_the_results": {"notes": ["By their coarse meshes of k-points, the list's energies can be several meV off.", "Spins are opposed in all of the Mn–Mn pairs at 3.63 Å. The spins form (110) layers 1.6 to 2.0 Å apart, two up and two down.", "This is the lowest state found from ten collinear starts. The list's distances and energies, per Mn, are from rougher runs with fewer k-points, on the structure relaxed from parallel spins. With the two compared states relaxed and with the full k-points, this state lies 7.7 meV per Mn below parallel spins. The list leaves out further states, from +6.0 up.", "The ground state's bands, in r²SCAN+rVV10, touch or overlap only slightly, and that functional can close a real gap."]}}